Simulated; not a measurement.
{"formula": "Sr3Ca12Zn", "space_group": "P4/mmm", "property": "Bader charges", "method": {"name": "r²SCAN, with Bader's analysis of the density", "program": "our DFT code", "known_error": "In our tests on over 100 crystals, our DFT code's and VASP's mean charges of an element differed by 0.01 e in the median, and by about 0.3 e at most, in perchlorates, where our DFT code's match a calculation with all the electrons."}, "notes": ["Sites are numbered by element in the order of the structure's list, and are given only where an element's atoms differ by 0.05 e or more.", "A Bader charge is not an oxidation state: in a salt it's usually smaller, and in an alloy it also counts how the atoms share the space.", "Our own script averages the atoms' charges, and gives any maximum of the density on a bond between two like atoms of a non-metal or metalloid to those atoms.", "Electrons between the atoms, as in an electride, count as an atom's unless the density has a maximum there."], "structure": {"cell": {"a": 5.664, "c": 21.262}, "sites": [["Sr", "1a", 0, 0, 0], ["Sr", "2g", 0, 0, 0.2692], ["Ca", "1c", 0.5, 0.5, 0], ["Ca", "1d", 0.5, 0.5, 0.5], ["Ca", "2h", 0.5, 0.5, 0.2734], ["Ca", "4i", 0, 0.5, 0.1354], ["Ca", "4i", 0, 0.5, 0.4051], ["Zn", "1b", 0, 0, 0.5]], "relaxed_in": "r²SCAN", "starting_structure": "a calculated one from the Alexandria database"}, "values": {"mean_charges_e": {"Sr": 0.86, "Ca": 0.02, "Zn": -2.79}, "charges_of_unlike_sites_e": {"Sr1": 0.91, "Sr2": 0.84, "Ca1": -0.48, "Ca2": -1.29, "Ca3": 0.3, "Ca4": -0.36, "Ca5": 0.71}, "mean_basin_volumes_Å3": {"Sr": 32.7, "Ca": 43.2, "Zn": 65.2}}, "ground_state": {"method": "r²SCAN", "program": "our DFT code", "energy_above_hull_meV_per_atom": 64, "magnetic_order": "none"}, "run_times": {"this_property": ["Our DFT code, r²SCAN single point with Bader charges (16 atoms, 144 k-points, spin-polarised): 1.9 min on 16 vCPUs (AMD EPYC)."]}}